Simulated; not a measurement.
{"formula": "C20H28Cu3N4O16", "space_group": "P-1", "property": "surface energy and band edges", "of": {"face": "(1 0 -1)", "termination": "3 H (out of 4 H), with H (out of 4 H) at 0.64 Å and HO at 0.93 Å beneath it as cut"}, "method": {"name": "r²SCAN+rVV10 on a slab", "program": "dft"}, "notes": ["The cut isn't flat, but goes round some atoms.", "The cut breaks only hydrogen bonds, 3.7 H···O (1.91 to 1.99 Å) per nm², for the two new faces together.", "The slab is bare and stoichiometric. A learned potential (PET-OMat) chose its cut and starting positions, from which r²SCAN+rVV10 relaxed it.", "The remaining notes are on the crystal's structure and ground state.", "r²SCAN binds monovalent Cu in oxides too weakly against divalent Cu and the metal, by about 0.1 eV for each Cu atom in our test against measurement. So it makes Cu₂O unstable against CuO and Cu, though the real one is stable.", "Without a U, the gap in r²SCAN+rVV10 of a compound with moments on an open d shell can be several times too narrow.", "r²SCAN+rVV10 can choose the wrong magnetic order, or give one to a crystal that really has none."], "caution": "Some of these results are doubtful; see the notes after them.", "values": {"surface_energy_J_per_m2": null, "ionisation_energy_eV": null, "electron_affinity_eV": null}, "structure": {"cell": {"a": 7.559, "b": 8.784, "c": 10.204, "alpha": 98.8, "beta": 90.23, "gamma": 100.88}, "sites": [["N", "2i", 0.0003, 0.5928, 0.314], ["N", "2i", 0.3706, 0.7645, 0.3137], ["H", "2i", 0.0278, 0.1874, 0.7319], ["H", "2i", 0.0627, 0.452, 0.7764], ["H", "2i", 0.0695, 0.4757, 0.6237], ["H", "2i", 0.1003, 0.9536, 0.5026], ["H", "2i", 0.1501, 0.2441, 0.5939], ["H", "2i", 0.1536, 0.7737, 0.5251], ["H", "2i", 0.265, 0.0373, 0.8136], ["H", "2i", 0.2802, 0.5375, 0.9549], ["H", "2i", 0.2848, 0.7941, 0.966], ["H", "2i", 0.3192, 0.1339, 0.4172], ["H", "2i", 0.3752, 0.9336, 0.0724], ["H", "2i", 0.3685, 0.5785, 0.8216], ["H", "2i", 0.3947, 0.8103, 0.7041], ["H", "2i", 0.4276, 0.3074, 0.8021], ["Cu", "1a", 0, 0, 0], ["Cu", "2i", 0.2484, 0.5449, 0.3152], ["C", "2i", 0.0225, 0.2438, 0.6443], ["C", "2i", 0.1034, 0.2328, 0.2053], ["C", "2i", 0.1328, 0.8456, 0.45], ["C", "2i", 0.1667, 0.3012, 0.0783], ["C", "2i", 0.3011, 0.8849, 0.3764], ["C", "2i", 0.3873, 0.0554, 0.7598], ["C", "2i", 0.3817, 0.0396, 0.3693], ["C", "2i", 0.444, 0.524, 0.5612], ["C", "2i", 0.4607, 0.9299, 0.6989], ["C", "2i", 0.4771, 0.2062, 0.753], ["O", "2i", 0.0295, 0.0899, 0.1887], ["O", "2i", 0.1312, 0.2071, 0.9708], ["O", "2i", 0.1292, 0.3199, 0.3155], ["O", "2i", 0.2465, 0.4405, 0.0908], ["O", "2i", 0.2764, 0.6015, 0.8842], ["O", "2i", 0.2764, 0.9007, 0.0081], ["O", "2i", 0.2971, 0.5613, 0.5405], ["O", "2i", 0.4883, 0.4777, 0.3253]], "relaxed_in": "r²SCAN+rVV10", "starting_structure": "a measured one from the Crystallography Open Database", "slab": {"atoms": 142, "thickness_A": 12.1, "surface_cell": {"a": 8.78, "b": 12.67, "gamma": 103.6}}}, "ground_state": {"method": "r²SCAN+rVV10", "program": "dft", "energy_above_hull_meV_per_atom": 167, "magnetic_order": "ferrimagnetic", "kind_of_order_is_decided_in_this_method": false}, "notes_on_the_results": {"notes": ["Those differ slightly, which adds to the error of any difference between the runs, and can by itself fail a check.", "More than 3.5 Å below the face, neighbouring atoms move 0.5 Å against each other as the slab relaxes, so it may no longer be a piece of this crystal. So its figures are unreliable, and none is given as a value.", "The remaining notes are on the crystal's structure and ground state.", "The magnetic order is undecided, since the lowest states are too close to rank with confidence."], "on_the_method": {"known_error": "None applies, since it gives no value."}}, "run_times": {"this_property": ["The learned potential PET-OMat, first guess at the structure, which DFT may not use (71 atoms): 36 s on 4 vCPUs (AMD EPYC).", "The learned potential PET-OMat, screening and relaxations of candidate slabs, 8 runs: from 8 s (at most 96 atoms) to 26 min (at most 200 atoms, 9 faces) on 16 vCPUs (AMD EPYC), summing to 55 min.", "r²SCAN+rVV10 relaxation in a fixed cell, 3 runs (spin-polarised, cell with vacuum): from 5.8 min (142 atoms, 4 k-points, 16 steps) to 44 min (213 atoms, 9 k-points, 23 steps) on 16 vCPUs (Intel Xeon), summing to 56 min.", "r²SCAN+rVV10 single point, 14 runs (spin-polarised): from 18 s (71 atoms, 16 k-points) to 12 min (213 atoms, 16 k-points, cell with vacuum) on 16 vCPUs, summing to 39 min.", "r²SCAN+rVV10 single point, 2 runs (213 atoms, 42 k-points, spin-polarised, cell with vacuum): 7.7 to 27 min each on 32 vCPUs.", "r²SCAN+rVV10 relaxation in a fixed cell (142 atoms, 6 k-points, spin-polarised, cell with vacuum, 40 steps): 2.2 h on 16 vCPUs (Intel Xeon).", "r²SCAN+rVV10 single point with band energies, 2 runs (spin-polarised): 20 s (71 atoms, 12 k-points, bands at 1 k-point) and 8.3 min (213 atoms, 16 k-points, bands at 20 k-points, cell with vacuum) on 16 vCPUs.", "HSE06 single point with band energies (71 atoms, 12 k-points, bands at 5 k-points, spin-polarised): 1.7 min on 32 vCPUs (Intel Xeon).", "Together these used 98 vCPU-hours.", "These runs were for 6 cuts of its faces together."]}}